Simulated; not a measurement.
{"formula": "NbCoRhZn", "space_group": "F-43m", "property": "optical response and colour of a metal", "method": {"name": "r²SCAN", "program": "dft", "known_error": "In our tests on 21 metals, its reflectance near 633 nm missed the measured one by 4 percentage points in the median, but by 19 to 28 in copper, TiN and AuAl₂, and in an earlier test by 38 in VN."}, "notes": ["The spectrum is that of independent particles, without local fields or spin–orbit coupling. The free electrons' damping isn't calculated, but taken as 0.1 eV. The transitions between bands are smeared by 0.1 eV, and their lifetimes, which would smooth peaks and dips, are left out.", "A reflectance is a flat surface's at normal incidence, and the colour is that of its mirror reflection in daylight. They and ε are means over polarisations. The film is free-standing and has that mean ε, and the sunlight is AM1.5G. The sphere is far smaller than the wavelength, and a value for a range is a mean over photon energy.", "These are the figures of the magnetic order that is given, and can change much with that order. The plasma energy and colour can be far off if the moments are false. Its magnetic order, with its orbitals, has less symmetry than the structure, and so adds to any difference between polarisations. Domains, or warmth, would average that part out.", "The lowest plasmon is taken as the first energy at which ε₁ rises through zero with an ε₂ under 2, or under 5 if that zero is sharp. The strongest peak of energy loss can lie far higher. Over 8 eV ε₁ often grazes zero, so the plasmon can be many eV wide, and another zero could have counted. Its energy hasn't been tested against measurement.", "The remaining notes are on the crystal's structure and ground state.", "r²SCAN puts the magnetic metals Cr, Fe and Co too low in energy beside many of their compounds, so one that has been made can seem unstable, most of all where that element is among its competing phases.", "r²SCAN can give a metal moments that are too large, or that the real one lacks, and can choose the wrong order."], "caution": "The crystal's structure or ground state is in some doubt; see the notes after the results.", "values": {"unscreened_plasma_energy_of_free_electrons_eV": 2.46, "lowest_plasmon_eV": 15.39, "interband_onset_eV": null, "reflectance_percent": {"450 nm": 57, "550 nm": 55, "633 nm": 53, "650 nm": 53}, "permittivity_at_633_nm": {"ε1": 16, "ε2": 25}, "interband_ε2": {"0.5 eV": 49, "0.75 eV": 36, "1 eV": 21, "1.25 eV": 25, "1.5 eV": 24, "2 eV": 25, "3 eV": 28, "5 eV": 8.3}, "colour_CIELAB": {"L*": 79, "a*": -1, "b*": -2, "C*": 3}, "sunlight_absorbed_by_an_opaque_piece_percent": 45, "daylight_through_a_10_nm_film_percent": 15, "width_of_hyperbolic_range_eV": null, "absorption_of_a_small_sphere_in_water_um2_per_um3": {"400 to 700 nm": 7.6, "700 to 1350 nm": 3.3}, "mean_interband_ε2_from_800_to_2500_nm": 29}, "structure": {"cell": {"a": 6.066}, "sites": [["Nb", "4a", 0, 0, 0], ["Co", "4c", 0.25, 0.25, 0.25], ["Rh", "4d", 0.75, 0.75, 0.75], ["Zn", "4b", 0.5, 0.5, 0.5]], "relaxed_in": "r²SCAN", "starting_structure": "a calculated one from the Alexandria database"}, "ground_state": {"method": "r²SCAN", "program": "dft", "energy_above_hull_meV_per_atom": 25, "magnetic_order": "antiferromagnetic"}, "notes_on_the_results": {"notes": ["The free electrons' plasma energy is 2.46 eV (2.5 along a, 2.5 along c and 2.3 along b). The mean ε₁ first rises through zero at 0.32 eV, but with an ε₂ of 74 that is too damped to count as a plasmon. The lowest zero that is sharp, or has little loss, is the plasmon at 15.39 eV.", "Up to 8 eV, the mean ε₂ of the transitions between bands has a local peak of 30 at 2.8 eV. It is already over 1 at 0.3 eV, the lowest energy that is looked at, so no onset is given. A clear window, in which it stays under 1 just above the plasmon, is looked for only where the plasmon lies under 5 eV.", "At 633 nm, depending on the polarisation, the reflectance runs from 52 to 54%, a contrast of 2 points.", "The absorption of a small sphere of it in water has no strong, clear peak between 0.5 and 5 eV, but rises to 63 μm² per μm³ by 5 eV. The sphere's plasmon needs ε₁ near −3.5 and a small ε₂.", "From 3.17 eV to 3.32 eV, ε₁ is negative for one polarisation and positive for another, and that is the widest of several such stretches. But to count as hyperbolic it has to be larger in size than ε₂ in both, and no such range is 0.05 eV wide. Within that stretch it comes nearest at 3.24 eV, where ε is −3.6 + 25i along b and 0.55 + 24i along c.", "The order of its spins splits polarisations that the structure makes alike, so its contrast between polarisations and any hyperbolic range may owe something to that order, and aren't given as values.", "The remaining notes are on the crystal's structure and ground state.", "The crystal's relaxation moved far from the starting structure.", "The crystal's relaxation began in space group I-4m2 with 4 atoms in the primitive cell, and ended within 0.03 Å of the higher symmetry of space group F-43m."]}, "run_times": {"this_property": ["r²SCAN single point with independent-particle optics (8 atoms, 768 k-points, 66 empty bands, k·p interpolation between the k-points, spin-polarised): 33 min on 16 vCPUs (AMD EPYC)."]}}